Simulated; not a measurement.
{"formula": "LiMnPO4", "space_group": "Pnma", "property": "the electronic and static permittivities, Born charges and optical vibrations at Γ", "method": {"name": "the dielectric response, starting from the crystal as relaxed in r²SCAN+D3", "program": "our DFT code", "run_in": "r²SCAN+D3, with HSE06's ε∞", "as_run": ["Our DFT code calculated the vibrations at Γ and the Born charges in r²SCAN+D3, from the forces and the Berry phases with atoms moved, for the relaxed crystal, in its magnetic order. Perturbation theory here doesn't take that functional with spin, so the electronic permittivity is HSE06's, on the same structure. In our tests HSE06's electronic permittivity was 5% below the measured one in MnO, and 7 to 25% below PBEsol+U's in four oxides."], "by_quantity": ["birefringence: HSE06, on the structure from r²SCAN+D3, of the electrons alone, at long wavelengths; in size", "electronic permittivity: HSE06, on the structure from r²SCAN+D3", "refractive index: HSE06, on the structure from r²SCAN+D3, of the electrons alone, at long wavelengths"], "in_general": "Perturbation theory gives the electronic permittivity and, except in most magnets, the Born charges. Where it can't take the ground state's functional, another stands in. Harmonic vibrations give the ions' part. Against measurements, r²SCAN's electronic permittivity was typically 5% off (HSE06's 2%), at worst 31% high or 66% low, and the top frequency 3%. Across 120 crystals, r²SCAN's static permittivity was typically 4% off below 20, and 21% above. Our DFT code gives the electrons' response and force constants. A repeat uses VASP. Our own scripts take slopes where runs give only forces or Berry phases, impose symmetry and sum rules, find the modes, and apply Gonze and Lee's formulas."}, "notes": ["Our DFT code calculated the vibrations at Γ and the Born charges in r²SCAN+D3, from the forces and the Berry phases with atoms moved, for the relaxed crystal, in its magnetic order. Perturbation theory here doesn't take that functional with spin, so the electronic permittivity is HSE06's, on the same structure. In our tests HSE06's electronic permittivity was 5% below the measured one in MnO, and 7 to 25% below PBEsol+U's in four oxides."], "caution": "Some of these results are doubtful; see the notes after them.", "values": {"electronic_permittivity": "2.81 (in HSE06, on the structure from r²SCAN+D3)", "static_permittivity": 8.9, "refractive_index": "1.677 (in HSE06, on the structure from r²SCAN+D3)", "birefringence": "0.014 (in HSE06, on the structure from r²SCAN+D3)", "lowest_optical_vibration_at_Γ_in_cm⁻¹": "86 (in r²SCAN+D3)", "highest_vibration_at_Γ_without_the_longitudinal_shift_in_cm⁻¹": "1133 (in r²SCAN+D3)", "highest_vibration_at_Γ_with_the_longitudinal_shift_in_cm⁻¹": 1172}, "structure": {"cell": {"a": 10.377, "b": 6.074, "c": 4.699}, "sites": [["Li", "4a", 0, 0, 0], ["Mn", "4c", 0.219, 0.25, 0.4685], ["P", "4c", 0.4096, 0.25, 0.9091], ["O", "4c", 0.047, 0.25, 0.7157], ["O", "4c", 0.4065, 0.25, 0.2332], ["O", "8d", 0.1604, 0.5481, 0.2764]], "relaxed_in": "r²SCAN+D3", "starting_structure": "a measured one from the Crystallography Open Database"}, "notes_on_the_results": {"notes": ["Electronic permittivity ε∞, with the ions held: 2.84 along a, 2.81 along b and 2.79 along c, with a mean of 2.81. Well below the gap and above the vibrations, the mean gives a refractive index of 1.677, and the birefringence is 0.014.", "Born charges in e, as means over directions: Li +1.11 (principal values +0.83, +1.16 and +1.34), Mn +2.44 (principal values +2.13, +2.56 and +2.62), P +3.37, O1 −1.71 (principal values −2.47, −1.40 and −1.26), O2 −1.66 (principal values −2.44, −1.37 and −1.19), O3 −1.77 (principal values −2.46, −1.67 and −1.17).", "Static permittivity, with the ions free and the cell held: 9.22 along a, 9.51 along b and 8.11 along c, with a mean of 8.94. Of the 6.13 that the ions add to the mean, 1.30 comes from the vibration at 235 cm⁻¹ (kinetic energy 39% Mn, 31% O and 20% Li) and 1.16 from that at 151 cm⁻¹ (68% Li and 22% O). The lowest vibration that adds 0.1 or more is at 128 cm⁻¹ (53% O, 27% P and 15% Li), and adds 0.21. The polar vibrations' mean frequency, weighted by what each adds and taken over inverse squares, is 216 cm⁻¹.", "Optical vibrations at Γ, without the longitudinal shift, run from 86 to 1133 cm⁻¹, and number 81. The lowest one's kinetic energy is 43% O, 25% P and 24% Mn, and the highest one's 56% O and 43% P. With the field that a long polar wave brings, the highest frequency in any direction is 1172 cm⁻¹.", "For comparison, the crystal was relaxed again and calculated wholly in PBEsol, with a U of 3.9 eV on Mn, without dispersion forces. Its volume there is 2.0% larger. That gives a mean electronic permittivity of 3.04 and a static one of 9.76, with the lowest vibration at 86 cm⁻¹."], "on_the_method": {"caveats": ["D3's coefficients change steeply with this crystal's size, which may have given it a false cell, energy, modulus or magnetic order."]}}, "run_times": {"this_calculation": ["Our DFT code, r²SCAN+D3 finite-difference Γ-point phonons with their ground state (28 atoms, 36 k-points, spin-polarised): 19 min on 16 vCPUs (AMD EPYC).", "Our DFT code, r²SCAN+D3 single point with Berry-phase polarisation, 26 runs (28 atoms, 60 k-points, spin-polarised): 47 s to 3.1 min each on 16 vCPUs, summing to 41 min.", "Our DFT code, HSE06 single point (28 atoms, 8 k-points, spin-polarised): 72 s on 16 vCPUs (AMD EPYC).", "Our DFT code, HSE06 DFPT permittivity and Born charges with their ground state (28 atoms, 8 k-points, spin-polarised): 4.7 min on 16 vCPUs (AMD EPYC).", "Our DFT code, PBEsol+U single point (28 atoms, 36 k-points, spin-polarised): 22 s on 4 vCPUs (AMD EPYC).", "Our DFT code, PBEsol+U single point (28 atoms, 126 k-points, spin-polarised): 12 s on 16 vCPUs (AMD EPYC).", "Our DFT code, PBEsol+U relaxation (28 atoms, 36 k-points, spin-polarised, 6 steps): 12 s on 16 vCPUs (AMD EPYC).", "Our DFT code, PBEsol+U single point with band energies, 3 runs (28 atoms, 126 k-points, spin-polarised): from 34 s (bands at 15 k-points) to 81 s (bands at 73 k-points) on 16 vCPUs, summing to 2.8 min.", "Our DFT code, PBEsol+U DFPT Γ-point phonons, permittivity and Born charges with their ground state (28 atoms, 36 k-points, spin-polarised): 11 min on 16 vCPUs (AMD EPYC).", "Together these used 21 vCPU-hours."]}}